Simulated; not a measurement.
{"formula": "FeSnRuO6", "space_group": "P4_2nm", "property": "magnetic ground state among collinear orders", "method": {"name": "r²SCAN", "program": "dft", "known_error": "On oxides and halides that come out as metals without a U in our tests, it told rightly whether a magnet has a net moment or is an antiferromagnet in 25 of 44, and gave moments to 32 of 38 that have no magnetic order. Its competing phases and elements may have used any of our builds. Put on one zero, their energies agreed within 0.13 meV per atom in nine of ten, but about one magnetic run in fifty ended in another state."}, "notes": ["The moments are spins alone, and a site's is that within a sphere whose radius is about 0.4 of its atom's shortest bond. That holds only a third to three quarters of a 4d or 5d ion's spin.", "The values with spin–orbit coupling rest on a further run, with no atom moved and the spins started along c. All the others leave it out.", "Moments that are too large can reverse the polarisation's sign, as they do in iron.", "In our tests r²SCAN made most magnetic metals' net moments too large, a few by over half. A weak moment can be several times too large, and even a large one may not be real.", "Without a U, r²SCAN can turn an insulating oxide or halide with moments into a metal.", "The magnetic orders were compared without spin–orbit coupling, which is strong on Ru, and can change which is lowest."], "caution": "Some of these results are doubtful; see the notes after them.", "values": {"magnetic_order": "ferrimagnetic", "kind_of_order_is_decided_in_this_method": true, "net_moment_μB_per_formula_unit": 2.01, "magnetisation_T": 0.24, "site_moments_μB": {"Fe": 3.8, "Ru": -1.47}, "with_spin_orbit": {"sizes_of_spin_moments_μB": {"Fe": 3.8, "Ru": 1.47}, "net_spin_moment_μB_per_formula_unit": 2.02}, "without_it_on_the_same_k_points": {"sizes_of_spin_moments_μB": {"Fe": 3.8, "Ru": 1.47}, "net_spin_moment_μB_per_formula_unit": 2.01}, "list_of_orders": [{"order": "the ground state's order (spins opposed in all of the Fe–Ru pairs at 3.08 Å, all at 3.64 Å and all at 6.16 Å)", "energy_meV_per_magnetic_atom": -135}, {"order": "spins opposed in none of the Fe–Ru pairs at 3.08 Å, all at 3.64 Å and none at 6.16 Å", "energy_meV_per_magnetic_atom": -112}, {"order": "spins opposed in all of the Fe–Ru pairs at 3.08 Å, half at 3.64 Å and all at 6.16 Å", "energy_meV_per_magnetic_atom": -101}, {"order": "spins opposed in all of the Fe–Ru pairs at 3.08 Å, half at 3.64 Å and none at 6.16 Å", "energy_meV_per_magnetic_atom": -101}, {"order": "parallel spins", "energy_meV_per_magnetic_atom": 0}]}, "structure": {"cell": {"a": 4.624, "c": 9.269}, "sites": [["Fe", "2a", 0, 0, 0], ["Sn", "2a", 0, 0, 0.3305], ["Ru", "2a", 0, 0, 0.6644], ["O", "4c", 0.1877, 0.1877, 0.8287], ["O", "4c", 0.1955, 0.1955, 0.5055], ["O", "4c", 0.2027, 0.2027, 0.1617]], "relaxed_in": "r²SCAN", "starting_structure": "a calculated one from the Alexandria database"}, "ground_state": {"method": "r²SCAN", "program": "dft", "energy_above_hull_meV_per_atom": 42}, "notes_on_the_results": {"notes": ["By their coarse meshes of k-points, the list's energies can be several meV off.", "The polarisation is averaged over about 0.1 eV, and is negative since it favours the minority spin.", "Spins are opposed in all of the Fe–Ru pairs at 3.11 Å and in all at 3.61 Å.", "This is the lowest state found from 16 collinear starts. The list's distances and energies, per Fe or Ru atom, are from rougher runs with fewer k-points, on the structure relaxed from parallel spins. With the two compared states relaxed and with the full k-points, this state lies 148 meV per Fe or Ru atom below parallel spins. The list leaves out further states, from −88 up.", "The minority spin has a gap of 1.09 eV, with the Fermi level within 0.05 eV of its lower edge."]}}